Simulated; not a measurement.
{"formula": "BaPd3In", "space_group": "Imma", "property": "relaxed structure and formation energy", "method": {"name": "r²SCAN", "program": "dft", "known_error": "On alloys and other crystals with few anions or none in our tests, it missed measured formation enthalpies by 0.05 eV per atom and volumes by 1.5% on average. Its competing phases and elements may have used any of our builds. Put on one zero, their energies agreed within 0.13 meV per atom in nine of ten, but about one magnetic run in fifty ended in another state."}, "notes": ["A learned potential took the relaxation's first steps, and DFT finished it. No distortion of lower symmetry was looked for, except any that an order of spins or orbitals brings, so the crystal may be unstable against one.", "The hull is built from a list of measured and predicted phases of these elements, in the same method. Most of those were relaxed by a learned potential and then loosely by DFT, which in a few left the potential's cell as it was.", "In our tests the cohesive energies of 22 transition metals missed by 0.4 eV per atom on average, and a compound carries its elements' errors in proportion.", "The states at the Fermi level are averaged over about 0.1 eV.", "A label such as Pd1 counts that element's sites, in the structure's order.", "The formation energy is relative to bcc Ba, fcc Pd (ferromagnetic in r²SCAN, unlike the real metal; the moments lower that metal by about 10 meV per Pd atom) and tetragonal In.", "Our list of phases has no other structure of this formula, so none was compared."], "structure": {"cell": {"a": 5.665, "b": 9.351, "c": 8.981}, "sites": [["Ba", "4e", 0, 0.25, 0.4535], ["Pd", "4e", 0, 0.25, 0.8428], ["Pd", "8g", 0.25, 0.5192, 0.25], ["In", "4a", 0, 0, 0]], "relaxed_in": "r²SCAN", "before_relaxation": {"source": "a calculated one from the Alexandria database", "space_group": "Imma", "cell": {"a": 5.722, "b": 9.422, "c": 9.084}, "sites": [["Ba", "4e", 0, 0.25, 0.4559], ["Pd", "4e", 0, 0.25, 0.8412], ["Pd", "8g", 0.25, 0.5175, 0.25], ["In", "4a", 0, 0, 0]]}}, "values": {"formation_energy_eV_per_atom": -0.593, "energy_above_hull_meV_per_atom": 63, "cohesive_energy_eV_per_atom": 3.94, "band_gap_eV": 0.0, "states_at_fermi_level_per_eV_per_atom": 0.28, "unenhanced_sommerfeld_coefficient_mJ_per_K2_per_mol_of_atoms": 0.67, "density_g_per_cm3": 7.98, "volume_Å3_per_atom": 23.79, "magnetic_order": "none", "dimensions_of_bonding": 3, "is_polar": false, "nearest_neighbours_Å": {"Pd–In": 2.66, "Pd–Pd": 2.71, "Ba–Pd": 3.37}, "neighbours": {"Ba": "11 Pd at 3.37 to 3.71 Å and 4 In at 3.70 Å", "Pd1": "6 Pd (4 at 2.71 and 2 at 3.29 Å), 2 In at 2.73 Å and 3 Ba (2 at 3.37 and 1 at 3.50 Å)", "Pd2": "2 In at 2.66 Å, 4 Pd (2 at 2.71 and 2 at 2.83 Å) and 4 Ba (2 at 3.42 and 2 at 3.71 Å)", "In": "6 Pd (4 at 2.66 and 2 at 2.73 Å) and 4 Ba at 3.70 Å"}, "lowest_mixture_of_other_formulas": [{"formula": "BaPd2", "space_group": "Fd-3m", "share_of_atoms": 0.4, "formation_energy_eV_per_atom": -0.648, "structure_is_from": "the Materials Project"}, {"formula": "BaPd3In2", "space_group": "P6mm", "share_of_atoms": 0.4, "formation_energy_eV_per_atom": -0.707, "structure_is_from": "our own calculations"}, {"formula": "Pd2In", "space_group": "Pnma", "share_of_atoms": 0.2, "formation_energy_eV_per_atom": -0.566, "structure_is_from": "the Materials Project"}], "energy_above_that_mixture_meV_per_atom": 63}, "notes_on_the_results": {"notes": ["No lower state came from starting with parallel spins.", "Its electrons could fill whole bands, but these overlap the next by at least 1.07 eV."]}, "run_times": {"relaxation_and_ground_state": ["The learned potential PET-MAD, first guess at the structure, which DFT may not use (10 atoms): 10 s on 4 vCPUs (AMD EPYC).", "r²SCAN single point, 5 runs (10 atoms): from 12 s (160 k-points, light settings) to 23 s (360 k-points) on 4 vCPUs (AMD EPYC), summing to 86 s.", "r²SCAN relaxation (10 atoms, 192 k-points, 6 steps): 14 s on 16 vCPUs (AMD EPYC).", "r²SCAN single point with band energies (10 atoms, 180 k-points, bands at 182 k-points): 16 s on 16 vCPUs (AMD EPYC).", "Together these used 14 vCPU-minutes."]}}